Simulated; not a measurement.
{"formula": "GeTe", "space_group": "R3m", "property": "point defect", "of": {"defect": "V on Ge's site"}, "method": {"name": "HSE06 supercell at one k-point, with the atoms relaxed from where r²SCAN+rVV10 left them after a search in PBEsol, and corrected for its size, with r²SCAN+rVV10's changes of energy in a larger supercell of 100 atoms", "program": "VASP 6.6.1, with our DFT code for the band gap and the permittivities, and pydefect 0.10.1 for the correction", "known_error": "Twelve levels of V to Ni in five semiconductors, none an oxide or halide, lay 0.2 eV too near the valence band on average and up to 0.75; those tests had no larger supercell and no relaxation in the hybrid. This method failed a later check on impurities in Ge, which was that check's only host with a gap under 1 eV. It missed 9 of 19 measured levels, and we allowed at most a fifth. With each missed one put at a band edge, it was off by 31% of the gap on average, and a guess of mid-gap by 24%. That leaves out 11 more, which it hadn't settled or hadn't been run for. This method failed a later check on 3d metals on a host atom's site, though it would have passed without the cases in Ge. It missed 10 of 29 measured levels, and we allowed at most a fifth. With each missed one put at a band edge, it was off by 22% of the gap on average, and a guess of mid-gap by 22%. That leaves out 16 more, which it hadn't settled or hadn't been run for. Of the 14 in hosts other than Ge it missed 1, and was off by 9%, against that guess's 22%."}, "notes": ["Charges from +3 to −3 were calculated, in a supercell of 50 atoms whose images lie 10.8 Å apart. There, at one mean-value k-point, away from Γ, VASP relaxed 45 defect structures with PBEsol, and then, with r²SCAN+rVV10, the best at each charge that the defect held. A relaxation stops, often at its first step in the second functional, once it is predicted to gain under 4 meV more in the first or 8 meV in the second, and that gain is counted. One that runs out of steps may have up to 50 meV left. The size correction (after Kumagai and Oba) uses a static permittivity of 39 to 104 by axis.", "Where V has a partly filled d or f shell, its levels are less sure, since its starting structures and spins come from semilocal functionals, and a hybrid too can misplace such a shell.", "Only the nearest neighbours are listed, so longer bonds may be left out.", "The remaining notes are on the crystal's structure and ground state.", "A real form can lie above another if it is made at high pressure or temperature. DFT can also misrank two forms, as r²SCAN puts rutile above anatase, and hcp Co above bcc.", "Without spin–orbit coupling, a narrow gap in r²SCAN+rVV10 of a compound of Sb, Te, Hg or Tl can be too wide as well as too narrow."], "caution": "The crystal's structure or ground state is in some doubt; see the notes after the results.", "values": {"host_band_gap_eV": 0.73, "stable_charges": [0], "transition_levels": []}, "structure": {"cell": {"a": 4.172, "c": 10.81}, "sites": [["Ge", "3a", 0, 0, 0], ["Te", "3a", 0, 0, 0.4677]], "relaxed_in": "r²SCAN+rVV10", "starting_structure": "a calculated one from the Materials Project"}, "ground_state": {"method": "r²SCAN+rVV10", "program": "our DFT code", "energy_above_hull_meV_per_atom": 24, "magnetic_order": "none"}, "notes_on_the_results": {"notes": ["VASP then relaxed the perfect cell and five of the defect's structures in HSE06, on the same lattice but without dispersion forces. The perfect cell's atoms moved by up to 0.01 Å, which gained 0.02 eV, and the defect's structures were given the same moves beforehand. The valence-band top is the perfect cell's highest level, moved by r²SCAN's step from its k-point to the true top, and the gap of 0.7 eV is HSE06's by our DFT code. These values leave out spin–orbit coupling, which narrows the ground state's gap by 0.08 eV.", "With r²SCAN+rVV10, VASP also relaxed the states that are stable or nearly so in a larger supercell, of 100 atoms whose images lie 14.0 Å apart, and corrected them likewise. That changed their energies by −0.19 eV at +1 and −0.18 eV at 0. HSE06 wasn't run in that cell, and its energies at those charges are given the same changes.", "The defect is neutral at every Fermi level, with no level found in the gap. No positive state was found to be stable in the gap. No negative state was found to be stable in the gap (though the crossing (0/−3) lies only 0.29 eV inside the conduction band).", "Counting from the valence-band top, the study from r²SCAN+rVV10's energies, in the same gap, has no level in the gap.", "At a charge of 0, with three unpaired electrons and 92% of the atoms' spin on one V, it has 6 Te at 2.84 to 3.01 Å, where Ge had 6 Te at 2.80 to 3.24 Å.", "In HSE06 some of the charge is in a band at a charge of +3, +2 and +1, so those are left out.", "The defect's own relaxation in HSE06 gained 0.01 eV at 0 and 0.04 eV at −3.", "The functionals r²SCAN+rVV10 and HSE06 agree that this defect stays neutral, with no donor or acceptor level. These results aren't independent: the hybrid starts from r²SCAN+rVV10's structures and spins and tries no other charge, and r²SCAN+rVV10 takes HSE06's band edges. The defect wasn't calculated in DD-RSH-CAM.", "Across a series of dopants on Ge's site in this crystal, r²SCAN+rVV10 and HSE06 agree on the trend of the levels that both give as values. Among 13 dopants, 33 pairs of those levels have the same charges and lie at least 5% of the gap apart in some functional, and both put 33 of these pairs in the same order. That leaves out any level that one of them doesn't settle, on which they may agree less. On whether a dopant can turn positive, negative, both or neither anywhere in the gap, they agree for 17 of the 21 whose stable charges both give. DD-RSH-CAM has too few of those levels to be compared.", "The remaining notes are on the crystal's structure and ground state.", "The crystal lies 24 meV per atom above another structure of this formula, one from Alexandria in space group R-3m, whose strongest bonds, judged by their lengths, form layers."]}, "run_times": {"this_property": ["Our DFT code, r²SCAN single point, 2 runs (2 atoms): 4 s (9×9×9 k-mesh) and 7 s (196 k-points) on 4 vCPUs (Intel Xeon).", "Our DFT code, r²SCAN single point with band energies, 4 runs (2 atoms): from 4 s (432 k-points, bands at 45 k-points) to 12 s (432 k-points, bands at 249 k-points) on 4 vCPUs, summing to 24 s.", "Our DFT code, HSE06 single point with band energies (2 atoms, 7×7×7 k-mesh, bands at 8 k-points): 24 s on 16 vCPUs (AMD EPYC).", "Our DFT code, r²SCAN DFPT Γ-point phonons, permittivity and Born charges with their ground state (2 atoms, 9×9×9 k-mesh, 18×18×18 k-mesh for the density and further k-points of its own for the field's response): 2.0 min on 4 vCPUs (AMD EPYC).", "pydefect, finite-size charge corrections, 52 runs: 2 to 3 s each on 4 vCPUs, summing to 1.9 min.", "Its runs, timed or not, include those on the perfect crystal, and the semilocal search for the defect's structures."]}}